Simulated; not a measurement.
{"material": "amorphous SiO₂/largely crystalline HfO₂ with an oxide layer of 75% Lu and 25% Ge", "family": "dipole layers between amorphous silica and largely crystalline hafnia", "design": {"dopant": "Ge", "codopant": "Lu", "share": 75}, "added_cations_1e14_per_cm2": {"Ge": 1.81, "Lu": 5.44}, "method": "Learned potentials made this structure. NEP89 quenched the two films, and PET-MAD relaxed them, and then, with every mass set to 25 u, melted the middle of the stack at 5000 K, held it at 3200 K for 4.5 ps, cooled it to 1400 K in 9 ps and then to 100 K, and relaxed it. r²SCAN at 500 eV (PAW, Γ point, dipole correction) then relaxed it for up to 12 steps, towards 0.12 eV/Å. Atoms tagged 0 stayed where the potentials put them, and those tagged 2 moved as one body. The undoped stacks' and crystalline oxides' values were calculated beforehand in the DFT code, with the same PAW files. A threshold shift is the vacuum step of a blank, which is the same stack with a layer of HfO₂, less this stack's.", "check_against_measurements": "This method missed its check: for six elements, differences between mean shifts were 0.32 V off, where 0.25 was allowed and predicting no change gives 0.44. That supports a large change's direction, and not its size. The other quantities are unchecked. No measured shift was compared for Ge. No measured shift was compared for Lu.", "limits": "There is no silicon channel, gate metal or fixed charge, and the layer was put at the interface by hand. The potentials have no explicit long-range electrostatics. PET-MAD's energies favour large dipoles more than r²SCAN's do, so it probably exaggerates differences between layers. The slab's free faces can set its gap. The melt's height is fixed by an assumed volume for each oxide, which the added thickness mostly repeats.", "note": "This is one small glass. Its step scatters from glass to glass by 0.6 to 1.2 V, depending on the layer, so only the mean of many is a prediction. A state's shares are as the DFT code divides it among the atoms, and another division would give other shares.", "zero_of_the_shifts": "The blank only adds HfO₂ to HfO₂, which should shift nothing, yet its vacuum step lies 0.26 ± 0.05 V from that of the stack with no layer, for an unknown cause. So the zero of these shifts is unsure by about that much, and those from the blank were mostly more negative than the measured ones. This layer's mean shift is negative from the blank and positive from the stack with no layer, so the calculation doesn't show which way it moves a threshold.", "threshold_shift_of_all_cells_V": {"mean": -0.256, "standard_error": 0.082, "cells": 127, "mean_from_the_stack_with_no_layer": 0.015}, "r2SCAN": {"vacuum_step_hafnia_less_silica_eV": -1.697, "slab_gap_eV": 3.825, "highest_filled_state_shares": {"O": 0.92, "Si": 0.04, "Hf": 0.0, "Ge": 0.0, "Lu": 0.04}, "lowest_empty_state_shares": {"O": 0.53, "Si": 0.01, "Hf": 0.34, "Ge": 0.08, "Lu": 0.04}, "threshold_shift_V": -0.231, "largest_force_left_eV_per_angstrom": 0.096, "dopants": {"Ge": {"effective_coordination_number": 4.27, "oxygen_bond_angstrom": 1.794, "share_of_its_oxygens_on_Si": 0.0, "share_of_its_oxygens_on_Hf": 0.78}, "Lu": {"effective_coordination_number": 5.51, "oxygen_bond_angstrom": 2.212, "share_of_its_oxygens_on_Si": 0.33, "share_of_its_oxygens_on_Hf": 0.67}}, "Si_O_Si_bridges": 41, "oxygens_on_one_Si": 14, "O_O_bonds": 0}, "structure_from_the_learned_potentials": {"cell_angstrom": [10.5, 10.5, 29.0], "elements": "O O O O Si O O Si Si Si O O Si O O O O Si Si O O O O O Si Si O Si O O O O O Si Si Si O Si Si Si Si O O O O O O Si O O O O O O O O O O Si Si Si O O Si O O Si O O O Si O O O O O Hf O O Hf O O O O Hf O O O O O O O Hf O Hf O Hf O O Hf O O Hf Hf Hf Hf O Hf Hf O O Hf O O Hf O O O O O O Hf Hf O Hf O O O O O Hf Hf Hf O O Hf O Hf O O Hf O O O O O O Ge Lu O Ge Lu O Lu O Lu Lu O O Lu O O O O O", "tags": "101101000001100010010001011001010111111110001101100101011110111010010001211112222122122111112211122211121112211212122121211121121212222212211222111111111111111111111", "positions_angstrom": [[2.241, 6.107, 10.614], [8.428, 9.501, 7.392], [1.146, 2.504, 9.653], [4.484, 8.204, 13.519], [6.46, 1.243, 5.915], [5.467, 8.114, 16.255], [7.334, 5.438, 5.632], [0.918, 10.482, 6.429], [5.293, 10.36, 8.16], [8.407, 6.592, 6.09], [3.147, 2.494, 5.998], [4.652, 4.701, 16.254], [6.004, 8.916, 10.553], [2.041, 4.934, 5.968], [6.105, 4.55, 7.882], [6.341, 0.931, 7.508], [5.215, 10.157, 9.765], [0.314, 2.493, 8.242], [7.405, 8.448, 8.087], [2.013, 10.072, 10.15], [0.814, 1.424, 7.152], [8.409, 8.034, 5.26], [5.873, 8.886, 7.698], [4.844, 4.92, 10.272], [0.693, 5.272, 6.836], [5.516, 0.322, 12.639], [5.966, 1.743, 11.972], [3.574, 0.929, 6.043], [9.287, 2.164, 8.635], [5.244, 2.538, 9.404], [3.861, 0.274, 7.519], [3.975, 0.2, 12.178], [2.281, 0.068, 5.531], [0.762, 9.43, 9.26], [1.296, 5.944, 14.1], [0.63, 2.27, 11.193], [9.725, 4.054, 15.685], [0.996, 6.418, 9.684], [9.03, 1.06, 9.8], [5.574, 4.469, 14.979], [2.444, 10.459, 11.679], [7.872, 6.982, 7.582], [10.147, 10.115, 5.481], [5.003, 0.852, 5.245], [5.165, 4.926, 13.457], [0.523, 7.961, 9.817], [0.218, 3.897, 7.501], [6.478, 2.182, 10.38], [1.695, 1.366, 12.005], [9.927, 5.966, 6.065], [1.153, 6.205, 8.064], [5.046, 7.712, 10.861], [7.592, 0.254, 5.255], [2.048, 9.213, 12.662], [3.555, 4.084, 8.009], [7.347, 3.447, 10.767], [0.132, 5.93, 12.978], [7.14, 5.087, 15.051], [2.893, 8.364, 13.748], [6.264, 4.364, 6.25], [9.991, 5.002, 11.77], [9.883, 10.23, 9.522], [10.167, 5.59, 10.301], [4.898, 4.13, 8.922], [9.68, 1.575, 11.19], [6.743, 2.852, 5.8], [3.355, 4.049, 6.383], [2.524, 6.771, 13.481], [0.94, 9.397, 7.633], [4.732, 4.597, 5.695], [8.635, 9.6, 5.782], [7.357, 8.521, 9.718], [4.493, 9.658, 21.94], [0.192, 6.411, 17.771], [3.133, 8.006, 20.068], [5.78, 4.232, 19.682], [1.228, 3.322, 16.144], [7.262, 0.912, 23.699], [1.964, 9.657, 21.733], [0.722, 2.659, 23.322], [7.261, 7.915, 23.711], [2.776, 7.033, 17.633], [7.261, 4.408, 23.705], [4.818, 4.413, 23.748], [6.129, 8.562, 14.534], [4.818, 7.907, 23.75], [4.497, 2.661, 21.934], [8.26, 7.909, 20.19], [0.473, 4.415, 19.686], [3.166, 1.11, 19.984], [5.105, 2.262, 18.03], [0.619, 1.812, 15.095], [5.967, 2.659, 23.328], [9.74, 9.658, 21.942], [4.342, 4.259, 18.216], [2.589, 3.222, 17.656], [6.916, 2.591, 19.702], [4.82, 0.911, 23.75], [7.213, 6.168, 21.75], [5.965, 9.658, 23.331], [8.606, 1.083, 16.006], [0.148, 2.72, 17.797], [1.578, 2.78, 19.512], [0.716, 6.159, 23.324], [1.341, 7.836, 16.605], [1.767, 9.615, 19.626], [8.365, 0.93, 20.029], [3.378, 7.909, 22.219], [5.961, 6.16, 23.331], [7.842, 2.595, 17.934], [8.228, 4.352, 20.079], [8.626, 7.911, 22.233], [8.084, 6.281, 18.177], [7.211, 9.66, 21.746], [6.748, 6.134, 19.664], [4.496, 6.161, 21.931], [10.074, 4.413, 23.752], [5.779, 0.842, 20.109], [2.015, 7.912, 23.697], [3.092, 4.365, 19.908], [9.742, 6.163, 21.938], [9.448, 7.85, 18.593], [7.063, 9.726, 19.645], [0.682, 0.858, 19.539], [3.382, 4.41, 22.216], [0.475, 9.251, 17.669], [0.474, 8.042, 19.911], [1.968, 2.662, 21.733], [5.862, 8.112, 19.585], [2.015, 4.406, 23.69], [4.539, 8.088, 18.046], [3.383, 0.909, 22.216], [8.629, 4.411, 22.231], [10.075, 0.911, 23.751], [9.744, 2.663, 21.938], [0.72, 9.657, 23.323], [7.905, 7.653, 14.354], [8.632, 0.91, 22.228], [2.015, 0.907, 23.687], [5.072, 6.149, 18.437], [8.786, 5.929, 14.433], [1.965, 6.166, 21.738], [10.072, 7.907, 23.755], [7.217, 2.665, 21.744], [2.461, 8.742, 15.236], [6.415, 9.597, 12.026], [8.515, 5.136, 12.533], [4.496, 0.705, 18.818], [1.739, 6.239, 19.589], [5.865, 0.106, 14.263], [9.4, 2.278, 14.99], [6.514, 1.455, 16.338], [7.439, 0.924, 9.964], [6.963, 3.582, 12.795], [5.791, 10.266, 17.867], [9.343, 4.451, 18.25], [9.526, 0.86, 18.116], [8.372, 9.491, 18.106], [8.544, 2.477, 13.567], [4.056, 6.126, 11.661], [1.856, 4.621, 14.768], [3.32, 9.871, 18.199], [0.326, 6.76, 15.163], [0.373, 3.665, 11.968], [5.931, 2.863, 14.893]]}, "structure_after_r2SCAN": {"cell_angstrom": [10.5, 10.5, 29.0], "elements": "O O O O Si O O Si Si Si O O Si O O O O Si Si O O O O O Si Si O Si O O O O O Si Si Si O Si Si Si Si O O O O O O Si O O O O O O O O O O Si Si Si O O Si O O Si O O O Si O O O O O Hf O O Hf O O O O Hf O O O O O O O Hf O Hf O Hf O O Hf O O Hf Hf Hf Hf O Hf Hf O O Hf O O Hf O O O O O O Hf Hf O Hf O O O O O Hf Hf Hf O O Hf O Hf O O Hf O O O O O O Ge Lu O Ge Lu O Lu O Lu Lu O O Lu O O O O O", "tags": "101101000001100010010001011001010111111110001101100101011110111010010001211112222122122111112211122211121112211212122121211121121212222212211222111111111111111111111", "positions_angstrom": [[2.018, 5.853, 10.594], [8.428, 9.501, 7.392], [1.1, 2.666, 9.646], [4.26, 8.584, 13.47], [6.46, 1.243, 5.915], [5.155, 8.821, 16.192], [7.334, 5.438, 5.632], [0.918, 10.482, 6.429], [5.293, 10.36, 8.16], [8.407, 6.592, 6.09], [3.147, 2.494, 5.998], [4.352, 5.35, 16.021], [5.979, 9.008, 10.562], [2.041, 4.934, 5.968], [6.105, 4.55, 7.882], [6.341, 0.931, 7.508], [5.192, 10.214, 9.754], [0.314, 2.493, 8.242], [7.405, 8.448, 8.087], [1.948, 10.443, 10.06], [0.814, 1.424, 7.152], [8.409, 8.034, 5.26], [5.873, 8.886, 7.698], [4.86, 4.894, 10.329], [0.693, 5.272, 6.836], [5.435, 0.624, 12.507], [5.983, 1.986, 11.829], [3.574, 0.929, 6.043], [9.287, 2.164, 8.635], [5.269, 2.553, 9.337], [3.861, 0.274, 7.519], [3.912, 0.568, 12.012], [2.281, 0.068, 5.531], [0.814, 9.537, 9.259], [0.979, 6.447, 13.863], [0.494, 2.534, 11.159], [9.329, 4.699, 15.372], [0.914, 6.47, 9.639], [9.052, 1.046, 9.8], [5.218, 4.947, 14.745], [2.366, 10.894, 11.576], [7.872, 6.982, 7.582], [10.147, 10.115, 5.481], [5.003, 0.852, 5.245], [4.732, 5.305, 13.226], [0.861, 8.073, 9.882], [0.218, 3.897, 7.501], [6.571, 2.274, 10.253], [1.682, 1.814, 11.987], [9.927, 5.966, 6.065], [1.153, 6.205, 8.064], [5.015, 7.798, 10.839], [7.592, 0.254, 5.255], [1.889, 9.69, 12.544], [3.555, 4.084, 8.009], [7.413, 3.583, 10.53], [-0.18, 6.209, 12.767], [6.762, 5.572, 14.694], [2.672, 8.773, 13.609], [6.264, 4.364, 6.25], [9.644, 5.295, 11.553], [9.852, 10.18, 9.524], [9.918, 5.904, 10.106], [4.898, 4.13, 8.922], [9.706, 1.566, 11.187], [6.743, 2.852, 5.8], [3.355, 4.049, 6.383], [2.206, 7.241, 13.203], [0.94, 9.397, 7.633], [4.732, 4.597, 5.695], [8.635, 9.6, 5.782], [7.335, 8.577, 9.732], [3.92, 10.521, 21.699], [-0.383, 7.181, 17.502], [2.574, 8.853, 19.836], [5.241, 5.047, 19.434], [0.784, 3.924, 15.94], [6.689, 1.775, 23.458], [1.392, 10.519, 21.492], [0.149, 3.522, 23.081], [6.689, 8.777, 23.47], [2.216, 7.802, 17.466], [6.689, 5.27, 23.464], [4.246, 5.275, 23.507], [5.899, 8.998, 14.462], [4.246, 8.769, 23.51], [3.925, 3.524, 21.694], [7.713, 8.761, 19.936], [-0.069, 5.235, 19.456], [2.63, 1.982, 19.77], [4.627, 3.042, 17.818], [0.174, 2.41, 14.889], [5.394, 3.522, 23.087], [9.168, 10.521, 21.701], [3.843, 5.056, 17.966], [2.124, 3.936, 17.46], [6.373, 3.402, 19.453], [4.247, 1.774, 23.51], [6.64, 7.03, 21.509], [5.393, 10.521, 23.09], [8.169, 1.788, 15.81], [-0.348, 3.526, 17.587], [1.062, 3.601, 19.296], [0.144, 7.022, 23.083], [0.807, 8.504, 16.337], [1.203, 10.412, 19.376], [7.812, 1.759, 19.808], [2.806, 8.772, 21.978], [5.389, 7.023, 23.09], [7.357, 3.362, 17.709], [7.675, 5.197, 19.834], [8.053, 8.773, 21.992], [7.536, 7.104, 17.941], [6.639, 10.523, 21.505], [6.202, 6.952, 19.418], [3.923, 7.024, 21.69], [9.502, 5.276, 23.512], [5.231, 1.66, 19.904], [1.442, 8.775, 23.456], [2.55, 5.21, 19.664], [9.169, 7.025, 21.697], [8.896, 8.678, 18.323], [6.506, 10.533, 19.419], [0.159, 1.665, 19.311], [2.809, 5.273, 21.975], [-0.035, 9.978, 17.377], [-0.101, 8.857, 19.663], [1.396, 3.524, 21.492], [5.296, 8.917, 19.392], [1.443, 5.269, 23.45], [3.999, 8.899, 17.845], [2.811, 1.772, 21.976], [8.057, 5.274, 21.99], [9.502, 1.773, 23.51], [9.172, 3.526, 21.698], [0.148, 10.519, 23.082], [7.682, 8.116, 14.31], [8.06, 1.773, 21.987], [1.442, 1.77, 23.446], [4.534, 6.96, 18.191], [8.483, 6.359, 14.146], [1.393, 7.028, 21.497], [9.5, 8.77, 23.514], [6.645, 3.528, 21.503], [2.175, 9.186, 15.071], [6.283, 9.788, 12.024], [8.152, 5.612, 12.216], [3.945, 1.534, 18.613], [1.179, 7.048, 19.352], [5.691, 0.528, 14.145], [8.966, 2.895, 14.724], [6.069, 2.015, 16.159], [7.46, 0.943, 9.959], [6.542, 4.112, 12.382], [5.226, 11.013, 17.701], [8.824, 5.267, 18.023], [8.992, 1.691, 17.931], [7.827, 10.338, 17.867], [8.148, 3.1, 13.29], [3.825, 6.274, 11.514], [1.562, 5.193, 14.644], [2.772, 10.724, 17.977], [-0.006, 7.324, 14.845], [-0.031, 3.927, 11.78], [5.494, 3.344, 14.694]]}, "run_times": ["melt and quench of 2 cells with the learned potential PET-MAD, 64 runs (165 atoms): 2,014 to 6,081 s each on 4 vCPUs (AMD EPYC, Intel Xeon).", "r²SCAN relaxation, 128 runs (165 atoms): 111 to 1,196 s each on 16 vCPUs (AMD EPYC, Intel Xeon).", "HSE06 single point, 4 runs (165 atoms): 721 to 975 s each on 16 vCPUs (AMD EPYC, Intel Xeon)."]}